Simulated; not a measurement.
{"formula": "Ni5SbAs", "space_group": "P4/mmm", "property": "magnetic moments under pressure", "method": {"name": "r²SCAN, from cells of slightly less and more volume with the shape and atoms relaxed, at 0 K", "program": "dft", "known_error": "In our tests of r²SCAN on three strongly magnetic metals, the net moment's fall with pressure was within 12% of the measured one in two of them, but three times too small in YFe₂, and in 29 crystals whose d ln m/d ln V was 1 or more, another meta-GGA found no magnetic order in half, and typically differed by a factor of two in the rest."}, "notes": ["The values leave out spin–orbit coupling."], "caution": "The crystal's structure or ground state is in some doubt; see the notes after the results.", "values": {"log_moment_slope_with_log_volume": null, "hydrostatic_bulk_modulus_GPa": 178}, "structure": {"cell": {"a": 3.761, "c": 6.345}, "sites": [["Ni", "1a", 0, 0, 0], ["Ni", "4i", 0, 0.5, 0.283], ["Sb", "1c", 0.5, 0.5, 0], ["As", "1b", 0, 0, 0.5]], "relaxed_in": "r²SCAN", "starting_structure": "a calculated one from the Alexandria database"}, "ground_state": {"method": "r²SCAN", "program": "dft", "energy_above_hull_meV_per_atom": 12, "magnetic_order": "ferromagnetic", "kind_of_order_is_decided_in_this_method": false}, "notes_on_the_results": {"notes": ["With 2% less and more volume (steps of 0.02 in ln V), and the shape and atoms relaxed, in the same magnetic order, the pressure changes by +3.73 and −3.38 GPa, which is a bulk modulus of 178 GPa. Each 1% of volume changes a by 0.35% and c by 0.30%.", "The remaining notes are on the crystal's structure and ground state.", "The magnetic order is undecided, since the lowest states are too close to rank with confidence. DFT often gives a metal weak moments that the real one lacks, so this one's may not be real.", "The moments vanish in a run with spin–orbit coupling, so the magnetic order that is given may exist only without it.", "The run with spin–orbit coupling was repeated from larger moments and by direct minimisation, which found no state that keeps the moments. No other order of spins was started. On the same coarse k-mesh, a run without the coupling has 39% of the ground state's largest moment, so these runs can't show what the coupling does to the ground state's own moments. The first runs, with the coupling and without it, were on the DFT code, and the repeats on 0.2.0."]}, "run_times": {"this_property": ["r²SCAN relaxation in a fixed cell, 5 runs (7 atoms, 968 k-points, spin-polarised): from 8 s (1 step) to 18 s (3 steps) on 16 vCPUs (AMD EPYC), summing to 71 s."]}}